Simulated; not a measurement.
{"formula": "Cu4O3", "space_group": "I4_1/amd", "property": "relaxed structure and ground state", "method": {"name": "revPBE", "program": "dft", "in_general": "The crystal is relaxed with density functional theory in a plane-wave PAW code, using revPBE, a GGA functional, with spin. DFT starts from a learned potential's guess (PET-MAD or PET-OMat) where that lies near the starting structure, and from the starting structure too where the guess goes far. A few collinear magnetic orders are tried wherever a moment survives, and the relaxation keeps the starting symmetry unless such an order lowers it. All this is at 0 K, for perfectly ordered crystals, without zero-point energy, spin–orbit coupling, a Hubbard U or long-range dispersion forces.", "caveats": ["The ground state's runs didn't search the filling of the open d or f shell, so a state of lower energy, perhaps with a gap, may have been missed."]}, "structure": {"origin_choice": 2, "cell": {"a": 5.989, "c": 9.912}, "sites": [["Cu", "8c", 0, 0, 0], ["Cu", "8d", 0, 0, 0.5], ["O", "4a", 0, 0.75, 0.125], ["O", "8e", 0, 0.25, 0.1388]], "relaxed_in": "revPBE", "starting_structure": "a measured one from the Crystallography Open Database", "before_relaxation": {"space_group": "I4_1/amd", "origin_choice": 2, "cell": {"a": 5.837, "c": 9.932}, "sites": [["Cu", "8c", 0, 0, 0], ["Cu", "8d", 0, 0, 0.5], ["O", "4a", 0, 0.75, 0.125], ["O", "8e", 0, 0.25, 0.1327]]}}, "values": {"volume_Å3_per_atom": 12.7, "density_g_per_cm3": 5.65, "formation_energy_eV_per_atom": -0.406, "band_gap_eV": 0.06, "least_direct_gap_eV": 0.29, "magnetic_order": "antiferromagnetic", "net_spin_moment_μB_per_formula_unit": 0.0, "largest_atomic_spin_moment_μB": 0.43}, "measured": ["Measured at an unlisted temperature: a = 5.837 Å and c = 9.932 Å (O’Keeffe and Bovin, American Mineralogist 63, 180, 1978; COD 9000603). The relaxed volume is 5.1% larger. In the measured cell, the relaxed fractional coordinates put every atom within 0.07 Å of its measured place."], "notes_on_the_results": {"notes": ["Relaxed Cu₄O₃: space group I4_1/amd, 14 atoms in the primitive cell, 12.70 Å³ per atom, 5.65 g/cm³", "Neighbours: Cu1 has 4 O (2 at 1.94 and 2 at 2.03 Å) [CuO₄ square, angles 82 to 98°]. Cu2 has 2 O at 1.86 Å (180° apart). O1 has 4 Cu at 1.94 Å. O2 has 4 Cu (2 at 1.86 and 2 at 2.03 Å). The shortest Cu–Cu distance is 2.99 Å.", "Formation energy: −0.406 eV per atom, from fcc Cu (space group Fm-3m) and O₂ molecules.", "Magnetism: antiferromagnetic, with no net moment. Spins are opposed in half of the Cu1–Cu1 pairs at 2.99 Å and in 3/4 at 3.26 Å. The moments within atomic spheres, whose radii are about 0.4 of each atom's shortest bond and so grow with it, are Cu1 ±0.43; O2 ±0.13 and 0.00 μB.", "This is the lowest state found from nine collinear starts. On the structure relaxed from parallel spins, rougher runs with fewer k-points give the states these energies in meV per magnetic atom, by the share of Cu1–Cu1 pairs that are opposed: this order (half at 3.00 Å, 3/4 at 3.26 Å and half at 5.78 Å), −12.6; all at 3.00 Å, half at 3.26 Å and all at 5.78 Å, −9.3; all at 3.00 Å, half at 3.26 Å and none at 5.78 Å, −7.8; half at 3.00 Å, 1/4 at 3.26 Å and half at 5.78 Å, −6.5; parallel (0.3 μB on Cu), 0. With each relaxed and with the full k-points, this state lies 15.7 meV per magnetic atom below parallel spins. The list leaves out further states, from −2.0 up. The atoms that count as magnetic here are half of the Cu.", "This order strains the crystal by up to 0.3% and shifts atoms by up to 0.03 Å, which is averaged out in the structure above.", "Band gap (revPBE): 0.06 eV, indirect. The least direct gap is 0.29 eV. That is in the zone of the magnetic cell, which is twice as large as the crystal's primitive cell and folds its bands."]}, "run_times": {"this_calculation": ["revPBE single point, 8 runs: from 5 s (14 atoms, 200 k-points, light settings) to 46 s (28 atoms, 100 k-points, spin-polarised, light settings) on 4 vCPUs (AMD EPYC), summing to 2.5 min.", "revPBE single point, 7 runs (spin-polarised): from 7 s (14 atoms, 200 k-points, light settings) to 53 s (28 atoms, 108 k-points, light settings) on 16 vCPUs, summing to 2.7 min.", "revPBE relaxation, 3 runs (spin-polarised): from 13 s (14 atoms, 245 k-points, 6 steps) to 75 s (28 atoms, 108 k-points, 4 steps) on 16 vCPUs (Intel Xeon), summing to 2.2 min.", "revPBE single point with band energies, 3 runs (28 atoms, 256 k-points, spin-polarised): from 45 s (bands at 7 k-points) to 2.6 min (bands at 123 k-points) on 16 vCPUs, summing to 4.3 min.", "Together these used 2.6 vCPU-hours."]}}